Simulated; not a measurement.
{"formula": "LiEuTiO4", "space_group": "Pbcm", "property": "magnetic ordering temperature, exchange couplings and magnons", "method": {"name": "r²SCAN+U (U = 5.4 eV on Eu) linear response, with a classical Monte Carlo", "program": "The DFT code and UppASD 6.0.2", "known_error": "Our tests had too few crystals with such spins to give its error."}, "notes": ["These values belong to the calculated collinear order, which may well not be the real one, and another order would have others.", "The spins are turned slightly, with all the electrons free to relax, and the energy is mapped on E = −Σ J e·e over pairs of unit vectors, so a positive J favours parallel spins.", "The response is on a k-mesh of 64 points, with 292 empty bands and a smearing of 0.05 eV.", "The Curie–Weiss temperature is much rougher than an ordering temperature, and can have the wrong sign where couplings compete.", "With the same couplings, quantum spins S would have mean-field and Curie–Weiss temperatures (S + 1)/S times as large as these classical ones.", "The model leaves out the spins' dipolar energy, which matters where they order at a few kelvin.", "With a U the couplings and magnons may still be too strong. Classical spins order too low, which can hide that in the temperature.", "The remaining notes are on the crystal's structure and ground state.", "r²SCAN puts Eu's filled 4f levels too high, which narrows the gap of a compound of divalent Eu or closes it, and its volume can be 5% too small. It also binds trivalent Eu too weakly, by about 0.6 eV for each Eu atom beyond its usual error, in our test against measurement.", "Beside the open 4f shell of trivalent Ce, Eu or Yb, the gap in r²SCAN usually opens at the 4f levels, and was 4 to 8 times too narrow in our tests on five oxides.", "r²SCAN can choose the wrong magnetic order, or give one to a crystal that really has none."], "caution": "Some of these results are doubtful; see the notes after them.", "structure": {"cell": {"a": 11.447, "b": 5.384, "c": 5.307}, "sites": [["Li", "4c", -0.0135, 0.25, 0], ["Eu", "4d", 0.3813, 0.5221, 0.25], ["Ti", "4d", 0.2122, 0.0081, 0.25], ["O", "4c", 0.2615, 0.25, 0], ["O", "4c", 0.7649, 0.25, 0], ["O", "4d", 0.0581, 0.0245, 0.25], ["O", "4d", 0.4239, 0.9453, 0.25]], "relaxed_in": "r²SCAN", "starting_structure": "a measured one from the Crystallography Open Database"}, "values": {"curie_temperature_K": null}, "ground_state": {"method": "r²SCAN", "program": "dft", "energy_above_hull_meV_per_atom": 50, "magnetic_order": "ferromagnetic", "kind_of_order_is_decided_in_this_method": false}, "notes_on_the_results": {"notes": ["None of the figures below is given as a value, since its Eu has the moment of the trivalent ion, whose real orbital moment cancels its spin, so that the real crystal may lack the model's spins on Eu.", "In this calculation it is an insulator. Its spins are Eu 6.00 μB, with what they induce around them.", "The chief couplings in meV, each with the first atom's number of such neighbours: Eu–Eu +0.46 (2 at 3.61 Å), +0.03 (2 at 3.81 Å), +0.10 (2 at 3.82 Å), +0.18 (2 at 3.95 Å), −0.05 (2 at 5.31 Å).", "All of one atom's couplings add up to: Eu +1.48 meV. The model fades them out between 7 and 14 Å, and each sum is of the faded ones, though the chief couplings are given whole.", "In the model this order is stable against every small turn, so no spiral, canting or other order lies lower.", "In a classical Monte Carlo (UppASD) it orders at 3.0 K, against 5.7 K in mean field. In one direction its order has next to no stiffness, since its layers or chains are hardly coupled or since couplings cancel, and a lone layer or chain of such spins never quite orders. So the Monte Carlo's figure is only an estimate: the temperature at which the order spreads across the finite sample that was simulated, or across one of its layers. Whether and where the real crystal orders would depend on its anisotropy and on quantum fluctuations, which are left out. The Curie–Weiss temperature is +5.7 K for these classical spins.", "Magnons, by UppASD's linear spin-wave theory without anisotropy: their band is 0.99 meV wide, and some spins twist almost freely, at least in one direction, so no stiffness is given for the long waves.", "In our tests this response put near neighbours' couplings up to about 4 meV too far in favour of the order that it started from. With couplings as weak as these, that can decide whether the order is stable, and raise its temperature and its magnons' energies and speeds.", "The remaining notes are on the crystal's structure and ground state.", "Its Eu has a moment of about 6 μB, which marks it as trivalent, or nearly so. The real trivalent ion has no moment in its ground state, since its orbital moment, which is left out here, cancels its spin. r²SCAN also puts its one empty majority-spin 4f level at or just above the Fermi level, which closes any real gap or makes it far too narrow.", "The magnetic order is undecided, since the lowest states are too close to rank with confidence."]}, "run_times": {"this_property": ["r²SCAN+U single point (28 atoms, 48 k-points, spin-polarised, light settings): 18 s on 16 vCPUs (AMD EPYC).", "r²SCAN+U single point with exchange couplings (28 atoms, 64 k-points, spin-polarised): 14 min on 16 vCPUs (AMD EPYC).", "UppASD, classical Heisenberg Monte Carlo temperature scan with the model's ground state and spin waves (4 spins and 280 couplings per cell, supercells of some thousands of spins): 39 s on 16 vCPUs (AMD EPYC).", "Together these used 3.9 vCPU-hours."]}}